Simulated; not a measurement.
{"formula": "PdSiS3", "space_group": "C2/m", "property": "relaxed structure and formation energy", "method": {"name": "r²SCAN+rVV10", "program": "dft", "known_error": "On crystals of molecules or chains in our tests, it missed measured formation enthalpies by 0.07 eV per atom and volumes by 3% on average. Its competing phases and elements may have used any of our builds. Put on one zero, their energies agreed within 0.13 meV per atom in nine of ten, but about one magnetic run in fifty ended in another state."}, "notes": ["The hull is built from a list of measured and predicted phases of these elements, in the same method. Most of those were relaxed by a learned potential and then loosely by DFT, which in a few left the potential's cell as it was.", "In our tests the cohesive energies of 22 transition metals missed by 0.4 eV per atom on average, and a compound carries its elements' errors in proportion.", "A label such as S1 counts that element's sites, in the structure's order.", "Our list of phases has no other structure of this formula, so none was compared.", "The gap in r²SCAN+rVV10 is typically 20 to 30% too narrow, by our tests."], "structure": {"cell": {"a": 14.015, "b": 3.403, "c": 9.081, "beta": 106.8}, "sites": [["Pd", "4i", 0.1103, 0, 0.4735], ["Si", "4i", 0.4153, 0, 0.196], ["S", "4i", 0.1262, 0, 0.9548], ["S", "4i", 0.3251, 0, 0.3495], ["S", "4i", 0.4264, 0, 0.71]], "relaxed_in": "r²SCAN+rVV10", "before_relaxation": {"source": "a calculated one, made by putting other elements into a structure from the Materials Project or the Crystallography Open Database and relaxing it with the learned potential PET-OMat", "space_group": "C2/m", "cell": {"a": 15.979, "b": 3.415, "c": 9.956, "beta": 110.43}, "sites": [["Pd", "4i", 0.1009, 0, 0.4868], ["Si", "4i", 0.4245, 0, 0.214], ["S", "4i", 0.1134, 0, 0.9301], ["S", "4i", 0.3423, 0, 0.3454], ["S", "4i", 0.4324, 0, 0.6844]]}}, "values": {"formation_energy_eV_per_atom": -0.624, "energy_above_hull_meV_per_atom": 16, "cohesive_energy_eV_per_atom": 4.32, "band_gap_eV": 1.33, "gap_is_direct": false, "least_direct_gap_eV": 1.63, "density_g_per_cm3": 3.7, "volume_Å3_per_atom": 20.73, "magnetic_order": "none", "dimensions_of_bonding": 1, "is_polar": false, "nearest_neighbours_Å": {"Si–S": 2.13, "Pd–S": 2.33}, "neighbours": {"Pd": "4 S (2 at 2.33 and 2 at 2.34 Å) [PdS₄ square, angles 86 to 94°]", "Si": "4 S (1 at 2.13, 1 at 2.14 and 2 at 2.16 Å) [SiS₄ tetrahedron, angles 104 to 119°]", "S1": "2 Si at 2.16 Å (104° apart)", "S2": "1 Si at 2.14 Å and 2 Pd at 2.34 Å", "S3": "1 Si at 2.13 Å and 2 Pd at 2.33 Å"}, "shortest_distances_of_other_pairs_Å": {"Pd–Pd": 3.26, "Si–Si": 3.4, "Pd–Si": 3.56}, "lowest_mixture_of_other_formulas": [{"formula": "SiS2", "space_group": "P2_1/c", "share_of_atoms": 0.6, "formation_energy_eV_per_atom": -0.753, "structure_is_from": "the Materials Project"}, {"formula": "PdS", "space_group": "P4_2/m", "share_of_atoms": 0.4, "formation_energy_eV_per_atom": -0.469, "structure_is_from": "the Materials Project"}], "energy_above_that_mixture_meV_per_atom": 16}, "notes_on_the_results": {"notes": ["DFT reaches this structure both by itself and after a learned potential has taken the relaxation's first steps. No distortion of lower symmetry was looked for, except any that an order of spins or orbitals brings, so the crystal may be unstable against one.", "Through its 4 S, Pd shares edges with 2 Pd, and corners with 4 Si. Through its 4 S, Si shares corners with 4 Pd and 2 Si (Si–S–Si 104°).", "The strongest bonds, judged by their lengths, form chains, and the shortest contact between those is Pd–S at 3.51 Å.", "The formation energy is relative to fcc Pd (ferromagnetic in r²SCAN+rVV10, unlike the real metal; the moments lower that metal by about 10 meV per Pd atom), diamond Si and orthorhombic S₈.", "The SiS₂ in the mixture lies 7 meV per atom below a measured form, which is in space group Ibam (COD 1010272).", "No moments survive from a start with parallel spins.", "The band gap is indirect, from a point near k = (0.24, 0, 0.43) to a point near k = (0.05, 0.23, −0.51). The least direct gap lies at a point near k = (0.2, 0.2, −0.53). Here k is in the reciprocal axes of the conventional cell."]}, "run_times": {"relaxation_and_ground_state": ["r²SCAN+rVV10 single point, 2 runs (10 atoms, 60 k-points, spin-polarised): 14 to 15 s each on 4 vCPUs.", "r²SCAN+rVV10 relaxation, 3 runs (10 atoms): from 6 s (36 k-points, 5 steps) to 22 s (36 k-points, 7 steps) on 4 vCPUs, summing to 41 s.", "r²SCAN+rVV10 relaxation (10 atoms, 225 k-points, 2 steps): 3 s on one H100 GPU.", "r²SCAN+rVV10 single point with band energies, 2 runs (10 atoms, 60 k-points): 15 s (bands at 37 k-points) and 16 s (bands at 104 k-points) on 4 vCPUs (Intel Xeon).", "r²SCAN+rVV10 single point with band energies (10 atoms, 60 k-points, bands at 60 k-points): 10 s on 16 vCPUs (AMD EPYC).", "Together these used 9.4 vCPU-minutes and 3 s of an H100."]}}